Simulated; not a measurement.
{"formula": "Ca3Ge4", "space_group": "P6_3/m", "property": "relaxed structure and formation energy", "method": {"name": "r²SCAN", "program": "dft", "known_error": "On alloys and other crystals with few anions or none in our tests, it missed measured formation enthalpies by 0.05 eV per atom and volumes by 1.5% on average. Its competing phases and elements may have used any of our builds. Put on one zero, their energies agreed within 0.13 meV per atom in nine of ten, but about one magnetic run in fifty ended in another state."}, "notes": ["A learned potential took the relaxation's first steps, and DFT finished it. No distortion of lower symmetry was looked for, except any that an order of spins or orbitals brings, so the crystal may be unstable against one.", "The hull is built from a list of measured and predicted phases of these elements, in the same method. Most of those were relaxed by a learned potential and then loosely by DFT, which in a few left the potential's cell as it was.", "A label such as Ca1 counts that element's sites, in the structure's order.", "The formation energy is relative to fcc Ca and diamond Ge.", "The relaxed crystal is itself among the listed phases, one from the Materials Project."], "caution": "Some of these results are doubtful; see the notes after them.", "values": {"formation_energy_eV_per_atom": -0.66, "energy_above_hull_meV_per_atom": 13, "cohesive_energy_eV_per_atom": 3.77, "band_gap_eV": 0.48, "gap_is_direct": false, "least_direct_gap_eV": 0.53, "density_g_per_cm3": 4.11, "volume_Å3_per_atom": 23.73, "magnetic_order": "none", "dimensions_of_bonding": 3, "is_polar": false, "nearest_neighbours_Å": {"Ge–Ge": 2.49, "Ca–Ge": 2.98}, "neighbours": {"Ca1": "9 Ge (3 at 3.01 and 6 at 3.49 Å) and 2 Ca at 3.79 Å", "Ca2": "6 Ge at 3.14 Å and 8 Ca (6 at 3.70 and 2 at 3.79 Å)", "Ca3": "11 Ge (2 at 2.99, 3 at 3.25 and 6 at 3.35 Å)", "Ca4": "9 Ge at 2.98 to 3.45 Å and 3 Ca (2 at 3.65 and 1 at 3.70 Å)", "Ge1 and Ge3": "3 Ge at 2.49 to 2.50 Å and 6 Ca at 3.01 to 3.34 Å", "Ge2": "3 Ge at 2.65 Å and 7 Ca (1 at 2.99, 3 at 3.13 and 3 at 3.45 Å)", "Ge4": "2 Ge at 2.49 and 2.65 Å (119° apart) and 7 Ca at 2.98 to 3.49 Å"}, "lowest_mixture_of_other_formulas": [{"formula": "CaGe", "space_group": "Cmcm", "share_of_atoms": 0.571, "formation_energy_eV_per_atom": -0.757, "structure_is_from": "the Materials Project"}, {"formula": "CaGe2", "space_group": "R-3m", "share_of_atoms": 0.429, "formation_energy_eV_per_atom": -0.56, "structure_is_from": "the Materials Project"}], "energy_above_that_mixture_meV_per_atom": 13}, "structure": {"cell": {"a": 8.711, "c": 15.166}, "sites": [["Ca", "2a", 0, 0, 0.25], ["Ca", "2b", 0, 0, 0], ["Ca", "2c", "1/3", "2/3", 0.25], ["Ca", "12i", 0.0914, 0.4252, 0.5997], ["Ge", "2d", "2/3", "1/3", 0.25], ["Ge", "4f", "1/3", "2/3", 0.0526], ["Ge", "6h", 0.3697, 0.0563, 0.25], ["Ge", "12i", 0.0897, 0.3462, 0.1049]], "relaxed_in": "r²SCAN", "before_relaxation": {"source": "a calculated one from the Materials Project", "space_group": "P6_3/m", "cell": {"a": 8.789, "c": 15.284}, "sites": [["Ca", "2a", 0, 0, 0.25], ["Ca", "2b", 0, 0, 0], ["Ca", "2c", "1/3", "2/3", 0.25], ["Ca", "12i", 0.0909, 0.4257, 0.6], ["Ge", "2d", "2/3", "1/3", 0.25], ["Ge", "4f", "1/3", "2/3", 0.051], ["Ge", "6h", 0.3685, 0.0563, 0.25], ["Ge", "12i", 0.0888, 0.3445, 0.1037]]}}, "notes_on_the_results": {"notes": ["With a gap as narrow as this crystal's, r²SCAN can put the wrong valley lowest, as it does in Ge.", "Learned potentials relaxed some other structures of this formula and put them higher, and DFT didn't calculate them, so one may still be lower. The nearest is in space group P4_2/mnm, and is estimated to lie about 30 meV per atom higher.", "No moments survive from a start with parallel spins.", "The band gap is indirect, from a point near k = (0.25, 0.05, 0) to a point near k = (0.43, 0.13, 0). At their nearest, the two edges' k-points lie 0.19 Å⁻¹ apart. The least direct gap lies at a point near k = (0.43, 0.07, 0). Here k is in the reciprocal axes of the conventional cell.", "In r²SCAN, a gap as narrow as this crystal's is often half the real one, or less."]}, "run_times": {"relaxation_and_ground_state": ["The learned potential PET-MAD, first guess at the structure, which DFT may not use (42 atoms): 15 s on 4 vCPUs (AMD EPYC).", "r²SCAN single point, 2 runs (42 atoms): 15 s (75 k-points) and 22 s (18 k-points, spin-polarised) on 16 vCPUs.", "r²SCAN relaxation (42 atoms, 32 k-points, 4 steps): 20 s on 16 vCPUs (AMD EPYC).", "r²SCAN single point with band energies, 3 runs (42 atoms, 32 k-points): from 29 s (bands at 26 k-points) to 42 s (bands at 42 k-points) on 16 vCPUs (AMD EPYC), summing to 1.8 min.", "Together these used 44 vCPU-minutes."]}}